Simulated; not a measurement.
{"formula": "Sc3MgFe8", "space_group": "R3m", "property": "magnetic ground state among collinear orders", "method": {"name": "r²SCAN", "program": "dft", "known_error": "On metals of V to Ni other than oxides and halides in our tests, it told rightly whether a magnet has a net moment or is an antiferromagnet in 82 of 96, made strong magnets' net moments 14% too large on average, and gave moments to 13 of 22 that have no magnetic order. Its competing phases and elements may have used any of our builds. Put on one zero, their energies agreed within 0.13 meV per atom in nine of ten, but about one magnetic run in fifty ended in another state."}, "notes": ["The moments are spins alone, and a site's is that within a sphere whose radius is about 0.4 of its atom's shortest bond.", "A label such as Sc1 counts that element's sites, in the structure's order.", "Moments that are too large can reverse the polarisation's sign, as they do in iron.", "r²SCAN puts the magnetic metals Cr, Fe and Co too low in energy beside many of their compounds, so one that has been made can seem unstable, most of all where that element is among its competing phases.", "In our tests r²SCAN made most magnetic metals' net moments too large, a few by over half. A weak moment can be several times too large, and even a large one may not be real."], "caution": "Some of these results are doubtful; see the notes after them.", "values": {"magnetic_order": "ferrimagnetic", "kind_of_order_is_decided_in_this_method": true, "net_moment_μB_per_formula_unit": 15.94, "magnetisation_T": 1.06, "site_moments_μB": {"Sc1": -0.61, "Sc2": -0.71, "Sc3": -0.64, "Mg": -0.19, "Fe1": 2.56, "Fe2": 2.55, "Fe3": 2.54, "Fe4": 2.6}, "spin_polarisation_at_fermi_level_percent": -45, "list_of_orders": [{"order": "parallel spins on Fe1, Fe2, Fe3 and Fe4 with Sc1, Sc2 and Sc3 opposed", "energy_meV_per_magnetic_atom": 0}, {"order": "spins opposed in none of the Fe1–Fe3 pairs at 2.47 Å, none of the Fe2–Fe4 pairs at 2.49 Å, none of the Fe2–Fe3 pairs at 2.50 Å and all of the Fe1–Fe4 pairs at 2.52 Å", "energy_meV_per_magnetic_atom": 23}, {"order": "spins opposed in all of the Fe1–Fe3 pairs at 2.47 Å, none of the Fe2–Fe4 pairs at 2.49 Å, none of the Fe2–Fe3 pairs at 2.50 Å and none of the Fe1–Fe4 pairs at 2.52 Å", "energy_meV_per_magnetic_atom": 55}]}, "structure": {"cell": {"a": 4.986, "c": 24.427}, "sites": [["Sc", "3a", 0, 0, 0], ["Sc", "3a", 0, 0, 0.1255], ["Sc", "3a", 0, 0, 0.5014], ["Mg", "3a", 0, 0, 0.626], ["Fe", "3a", 0, 0, 0.314], ["Fe", "3a", 0, 0, 0.813], ["Fe", "9b", 0.1656, 0.8344, 0.3964], ["Fe", "9b", 0.1666, 0.8334, 0.8962]], "relaxed_in": "r²SCAN", "starting_structure": "a guess, made by putting other elements into a known structure and scaling its cell"}, "ground_state": {"method": "r²SCAN", "program": "dft", "energy_above_hull_meV_per_atom": 39}, "notes_on_the_results": {"notes": ["By their coarse meshes of k-points, the list's energies can be several meV off.", "The polarisation is averaged over about 0.1 eV, and is negative since it favours the minority spin.", "This is the lowest state found from 20 collinear starts. The list's distances and energies, per Fe, are from rougher runs with fewer k-points, on the structure relaxed from parallel spins. With the two compared states relaxed and with the full k-points, the best other state whose large spins aren't parallel lies 18.5 meV per Fe higher. The best other state turns over less often than the simplest orders do, as with two layers up and two down, or unevenly, as with one spin in four. Against parallel spins, the lowest of the simplest lies at +85 meV per Fe with the full k-points. The list leaves out further states, from +82 up."]}}